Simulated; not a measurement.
{"formula": "UAm2N4", "space_group": "Pbam", "property": "plasma frequency and Fermi velocity", "method": {"name": "r²SCAN", "program": "The DFT code and BoltzTraP2 26.3.1", "known_error": "In our tests on 28 metals, its plasma frequencies missed the measured ones by 13% in the median and were mostly too high, most of all in the magnets Fe and FeSn, at 1.7 and 2.6 times the measured."}, "notes": ["BoltzTraP2 interpolated the bands from 2982 irreducible k-points. The sums over the Fermi surface are at 300 K, without spin–orbit coupling. The plasma frequency is Drude's, unscreened. All electrons are taken to have one mean free path λ, which isn't calculated. Correlations that make electrons heavier are left out.", "In reality an actinide's 5f bands are much changed by spin–orbit coupling and by correlation, which are left out, so these figures are only a rough guide wherever those bands reach the Fermi level.", "These are the figures of the magnetic order that is given, and can change much with that order.", "The remaining notes are on the crystal's structure and ground state.", "Nearly all the compounds of Am from which the hull is built are copies of like elements' compounds, so a missing competing phase is likelier than usual.", "The ground state's moments on americium are the spins alone, without the orbital moments that spin–orbit coupling brings. In trivalent americium, the usual kind, the orbital moment cancels the spin, so americium may really have no moment.", "r²SCAN can give a metal moments that are too large, or that the real one lacks, and can choose the wrong order."], "values": {"plasma_frequency_eV": 1.13, "rms_fermi_velocity_1e5_m_per_s": 0.83, "resistivity_times_mean_free_path_1e-16_ohm_m2": 36.2, "lowest_plasma_frequency_eV": 0.87, "highest_plasma_frequency_eV": 1.26, "resistivity_times_mean_free_path_along_best_axis_1e-16_ohm_m2": 30.3, "resistivity_times_mean_free_path_along_worst_axis_1e-16_ohm_m2": 55.8, "spin_polarisation_of_current_percent": 100}, "structure": {"cell": {"a": 5.862, "b": 9.988, "c": 3.549}, "sites": [["U", "2a", 0, 0, 0], ["Am", "4h", 0.0575, 0.3242, 0.5], ["N", "4g", 0.1484, 0.8091, 0], ["N", "4h", 0.2288, 0.0397, 0.5]], "relaxed_in": "r²SCAN", "starting_structure": "a guess, made by putting other elements into another crystal's structure, with its cell estimated from like compounds, by learned potentials and a fit to DFT's volumes"}, "ground_state": {"method": "r²SCAN", "program": "dft", "energy_above_hull_meV_per_atom": 0, "magnetic_order": "ferromagnetic"}, "notes_on_the_results": {"notes": ["The plasma frequency is 1.26 eV along a, 1.21 along c and 0.87 along b, with a root mean square of 1.13.", "The resistivity times λ is 30.3 × 10⁻¹⁶ Ω m² along a, 31.4 along c and 55.8 along b, with a harmonic mean of 36.2.", "The mean plasma frequency is 1.13 eV for the majority spin and 0.00 eV for the minority spin, which add in squares. In these sums the two spins have 1.06 and 0.00 states per eV and atom. With one relaxation time, the current's spin polarisation is 100%, in favour of the majority spin.", "The remaining notes are on the crystal's structure and ground state.", "A partly filled 5f shell has several states in r²SCAN, and a calculation can end in one that is up to 0.1 eV per atom above the lowest, with another gap and another ranking of the magnetic orders. In our tests, r²SCAN's volumes for metals with moments on americium ran from 4 to 15% too large. In our tests against measurement, r²SCAN bound trivalent americium too weakly, by about 0.8 eV for each Am atom, and tetravalent by 0.4. So it can make americium divalent where it really isn't. In our tests against measurement, r²SCAN bound U₂N₃ too strongly, by 0.12 to 0.15 eV per atom, though it had UN's formation energy right.", "DFT can miss strong correlation in the 5f bands of uranium and americium, so the real states at the Fermi level may be quite different."]}, "run_times": {"this_property": ["r²SCAN single point with band energies, 19 runs (14 atoms, 448 k-points, spin-polarised): from 53 s (bands at 222 k-points) to 3.7 min (bands at 384 k-points) on 16 vCPUs, summing to 38 min.", "BoltzTraP2, band interpolation and Boltzmann transport, 5 runs (14 atoms, 18 bands): from 4 s (78 irreducible k-points) to 94 s (2,982 irreducible k-points) on 4 vCPUs (AMD EPYC), summing to 2.1 min.", "Together these used 10 vCPU-hours."]}}